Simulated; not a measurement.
{"material": "amorphous Y₈₇Ta₁₃ oxide", "family": "amorphous high-κ oxides", "design": {"base": "Y", "second": "Ta", "second_percent": 13, "third": null, "third_percent": 0, "fourth": null, "fourth_percent": 0, "nitrogen": 0}, "nominal_atomic_percent": {"O": 61.98, "Ta": 4.94, "Y": 33.08}, "method": "One cell of this glass, which learned potentials quenched from the melt and DFT then relaxed. One cell's values scatter about the glass's. Springs kept the hot anions from pairing. So fast a quench leaves more disorder than a real glass has, and the composition may really crystallise or unmix. VASP then calculated the cells in r²SCAN+rVV10 at one k-point, without spin. A cell counts as relaxed if no force is over 0.15 eV/Å. A learned potential proposes how the ions follow a strain or a field, and directions in which it slides are pinned. That can leave one cell's modulus a fifth too high. The moduli are Voigt's averages, an upper bound. Neighbours are counted within 1.32 times the cation's usual distance to its three nearest anions, and their means are over the cations. The mean bond length averages each kind of bond's median. The formation energy is from the elements' crystals and molecules, whose runs had their own cutoff and k-meshes, with no correction. The electrons' responses are plain r²SCAN's. The spectrum is of independent electrons on a finer mesh, with the empty bands raised by HSE06's shift. Tauc's line is fitted where α is 30,000 to 200,000 per cm, and no gap is given where it ends well below the cells' lowest transitions. The index is at 633 nm, from ε∞ in a finite field, with that spectrum's dispersion.", "check_against_measurements": {"summary": "Against measurements on dense films and bulk glasses of oxides and oxynitrides, this method's mean error, and its root-mean-square error in a change, were: density 1% low and 5% (45 cases); Young's modulus 18% low and 21% (29 cases); index 1% high and 3% (34 cases); dielectric constant κ 3% low and 37% (76 cases); Tauc gap 13% low and 23% (31 cases, and 1 with no value). Over amorphous materials of all sorts, they were 1% high and 2% for 50 bond lengths, and 1% high and 13% for 53 coordination numbers. No formation energy or thermal conductivity was compared.", "properties": {"density": {"bar": "met", "least_change_taken_as_resolved": "12%"}, "Young's modulus": {"bar": "missed, with an error in a change of 21% (23% among films), against a bar of 11% and 64% for predicting no change", "least_change_taken_as_resolved": "26%"}, "refractive index": {"bar": "missed, with an error in a change of 4.1% among films, against a bar of 3.5% and 19% for predicting no change", "least_change_taken_as_resolved": "7%"}, "dielectric constant κ": {"bar": "missed, with an error in a change of 37% (45% among films), against a bar of 15% and 90% for predicting no change", "least_change_taken_as_resolved": "57%"}, "Tauc gap": {"bar": "missed, with an error in a change of 23%, against a bar of 9% and 39% for predicting no change", "least_change_taken_as_resolved": "26%"}, "mean bond length": {"bar": "missed, with an error in a change of 2.7% among films, against a bar of 2% and 22% for predicting no change", "least_change_taken_as_resolved": "4%"}, "mean coordination number": {"bar": "missed, with an error in a change of 13% (15% among films), against a bar of 10% and 69% for predicting no change", "least_change_taken_as_resolved": "17%"}}}, "atoms_in_the_cell": {"O": 62, "Ta": 5, "Y": 33}, "density_g_per_cm3": 5.692, "youngs_modulus_gpa": 126.369, "mean_coordination": 6.263, "mean_bond_length_angstrom": 2.259, "formation_energy_ev_per_atom": -3.74, "static_dielectric_constant": 19.959, "refractive_index": 2.012, "tauc_gap_ev": 5.108, "bulk_modulus_gpa": 109.54, "shear_modulus_gpa": 48.316, "electronic_dielectric_constant": 3.925, "hse06_gap_between_levels_at_gamma_ev": 4.882, "failures": [], "structure_from_the_learned_potential": {"cubic_cell_side_angstrom": 11.232, "positions_angstrom": {"O": [[6.825, 8.957, 11.019], [7.673, 2.64, 2.549], [9.195, 0.418, 6.957], [8.76, 5.587, 0.563], [5.544, 5.234, 3.359], [4.576, 5.928, 6.383], [5.186, 1.007, 11.048], [4.022, 6.654, 9.951], [8.352, 11.142, 9.566], [10.399, 9.193, 4.322], [11.114, 4.079, 6.933], [6.862, 6.415, 9.641], [10.419, 2.103, 9.286], [8.804, 0.636, 4.264], [2.555, 2.182, 1.482], [8.297, 5.792, 3.83], [0.244, 1.035, 3.556], [10.829, 2.565, 0.945], [2.55, 8.704, 6.473], [2.382, 7.274, 1.013], [0.077, 9.623, 7.015], [7.555, 0.056, 1.501], [10.259, 3.287, 4.096], [4.022, 10.938, 6.598], [3.862, 4.991, 1.028], [6.081, 0.606, 8.176], [2.764, 6.004, 3.551], [11.198, 6.369, 4.038], [7.666, 9.166, 7.176], [9.048, 8.12, 9.835], [2.761, 9.15, 9.418], [8.517, 8.318, 1.395], [7.402, 5.706, 6.448], [11.109, 10.221, 9.954], [0.637, 4.366, 9.569], [1.004, 6.889, 9.378], [6.099, 3.35, 8.786], [7.667, 8.481, 4.008], [1.787, 10.509, 0.864], [6.308, 6.652, 1.05], [10.414, 11.018, 1.301], [0.842, 5.145, 1.572], [9.502, 5.368, 8.942], [7.893, 2.98, 6.075], [1.602, 6.134, 6.894], [0.037, 8.083, 1.758], [5.134, 8.83, 8.05], [4.554, 9.334, 1.247], [5.099, 2.75, 5.091], [2.962, 11.139, 3.681], [8.05, 2.363, 10.964], [5.357, 1.429, 2.497], [1.242, 1.133, 6.53], [5.935, 3.541, 0.875], [1.825, 8.467, 3.752], [2.535, 3.255, 4.125], [5.086, 8.175, 3.711], [10.163, 6.802, 6.881], [2.201, 1.038, 9.304], [3.475, 3.8, 9.826], [6.355, 10.772, 5.332], [3.227, 3.097, 7.067]], "Ta": [[0.003, 5.685, 8.178], [6.62, 1.715, 0.859], [5.849, 10.343, 7.149], [7.857, 7.18, 11.101], [1.231, 6.737, 2.593]], "Y": [[0.689, 10.23, 2.846], [4.311, 1.966, 9.147], [3.164, 1.547, 5.376], [4.774, 8.706, 10.358], [9.898, 3.805, 10.642], [4.213, 3.454, 2.52], [6.376, 6.711, 4.754], [3.288, 7.271, 7.937], [5.929, 4.012, 6.736], [2.842, 4.895, 5.554], [6.556, 9.253, 2.132], [4.305, 6.841, 2.078], [9.487, 7.563, 3.146], [10.513, 1.548, 5.491], [9.347, 4.711, 5.471], [3.595, 9.371, 4.687], [0.574, 7.985, 5.692], [6.842, 1.67, 4.426], [3.632, 0.247, 1.546], [0.591, 0.86, 10.996], [2.212, 5.322, 10.891], [8.202, 1.713, 8.54], [8.923, 10.108, 0.054], [0.883, 3.121, 2.686], [1.228, 2.695, 8.172], [1.916, 10.473, 7.812], [9.653, 9.969, 8.312], [5.32, 4.879, 10.407], [7.362, 4.781, 2.147], [9.51, 1.418, 2.373], [8.582, 10.013, 5.277], [1.166, 8.687, 10.898], [8.153, 6.989, 7.969]]}}, "structure_relaxed_by_dft": {"cubic_cell_side_angstrom": 11.212, "positions_angstrom": {"O": [[6.812, 8.945, 11.009], [7.641, 2.631, 2.549], [9.167, 0.426, 6.945], [8.757, 5.582, 0.573], [5.529, 5.22, 3.368], [4.59, 5.925, 6.382], [5.184, 0.99, 11.017], [4.015, 6.641, 9.941], [8.316, 11.125, 9.553], [10.387, 9.177, 4.302], [11.086, 4.053, 6.907], [6.849, 6.412, 9.624], [10.416, 2.095, 9.276], [8.786, 0.636, 4.26], [2.546, 2.177, 1.476], [8.269, 5.789, 3.819], [0.246, 1.046, 3.563], [10.818, 2.562, 0.944], [2.528, 8.683, 6.465], [2.378, 7.264, 1.007], [0.057, 9.597, 6.988], [7.543, 0.057, 1.512], [10.219, 3.289, 4.055], [4.002, 10.909, 6.586], [3.853, 4.98, 1.033], [6.073, 0.617, 8.142], [2.755, 5.97, 3.539], [11.164, 6.339, 4.031], [7.646, 9.15, 7.161], [9.041, 8.113, 9.82], [2.758, 9.136, 9.404], [8.506, 8.324, 1.393], [7.412, 5.687, 6.433], [11.105, 10.223, 9.919], [0.649, 4.361, 9.542], [1.005, 6.887, 9.336], [6.112, 3.345, 8.773], [7.657, 8.467, 4.004], [1.785, 10.479, 0.858], [6.303, 6.642, 1.063], [10.408, 11.007, 1.302], [0.827, 5.14, 1.548], [9.483, 5.348, 8.918], [7.888, 2.966, 6.058], [1.607, 6.095, 6.872], [0.033, 8.075, 1.748], [5.117, 8.806, 8.024], [4.541, 9.311, 1.258], [5.079, 2.76, 5.076], [2.945, 11.111, 3.671], [8.042, 2.374, 10.96], [5.34, 1.413, 2.497], [1.225, 1.127, 6.522], [5.908, 3.535, 0.882], [1.828, 8.429, 3.739], [2.519, 3.237, 4.127], [5.075, 8.163, 3.716], [10.144, 6.782, 6.858], [2.213, 1.033, 9.289], [3.477, 3.797, 9.802], [6.336, 10.744, 5.303], [3.234, 3.069, 7.066]], "Ta": [[0.011, 5.664, 8.148], [6.607, 1.712, 0.866], [5.842, 10.32, 7.126], [7.846, 7.176, 11.088], [1.226, 6.726, 2.583]], "Y": [[0.691, 10.219, 2.848], [4.307, 1.962, 9.109], [3.14, 1.528, 5.365], [4.764, 8.697, 10.338], [9.894, 3.812, 10.63], [4.198, 3.448, 2.531], [6.364, 6.702, 4.758], [3.271, 7.255, 7.932], [5.948, 4.002, 6.719], [2.872, 4.873, 5.544], [6.546, 9.25, 2.146], [4.298, 6.836, 2.079], [9.466, 7.544, 3.129], [10.472, 1.574, 5.496], [9.346, 4.727, 5.447], [3.586, 9.352, 4.688], [0.568, 7.957, 5.677], [6.817, 1.656, 4.417], [3.627, 0.237, 1.53], [0.602, 0.871, 10.989], [2.217, 5.315, 10.871], [8.182, 1.73, 8.537], [8.909, 10.103, 0.06], [0.871, 3.132, 2.69], [1.23, 2.679, 8.164], [1.893, 10.451, 7.807], [9.633, 9.961, 8.303], [5.319, 4.865, 10.389], [7.348, 4.773, 2.142], [9.494, 1.43, 2.376], [8.583, 9.994, 5.271], [1.153, 8.668, 10.882], [8.14, 6.978, 7.957]]}}, "run_times": ["melt and quench on the learned potential PET-MAD-S 1.6 (with VASP's single points, to correct its pressure), 6 runs (100 atoms): 6,618 to 16,768 s each on 4 vCPUs (AMD EPYC).", "r²SCAN+rVV10 relaxation in VASP, 6 runs (100 atoms): 315 to 914 s each on 16 vCPUs (AMD EPYC, Intel Xeon).", "r²SCAN response to a field in VASP, 4 runs (100 atoms): 2,042 to 2,725 s each on 16 vCPUs (AMD EPYC, Intel Xeon).", "r²SCAN+rVV10 force constants in VASP, 4 runs (100 atoms): 308 to 1,225 s each on 16 vCPUs (AMD EPYC, Intel Xeon).", "r²SCAN+rVV10 elastic constants in VASP, 6 runs (100 atoms): 668 to 1,486 s each on 16 vCPUs (AMD EPYC, Intel Xeon).", "HSE06 levels in VASP, 4 runs (100 atoms): 251 to 461 s each on 16 vCPUs (AMD EPYC).", "r²SCAN optical spectrum in VASP, 4 runs (100 atoms): 594 to 2,013 s each on 16 vCPUs (AMD EPYC, Intel Xeon)."]}